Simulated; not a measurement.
{"formula": "Ti4WRu5", "space_group": "P4/mmm", "property": "Mössbauer parameters", "of": {"nucleus": "99Ru"}, "method": {"name": "r²SCAN", "program": "dft", "known_error": "In our tests its isomer shifts missed 11 measured ones by 0.06 mm/s on average, of a range of 1.9."}, "notes": ["The parameters are for atoms at rest. Velocities are for the γ ray of 89.4 keV. The coupling is eQVzz, for the excited level's tabulated quadrupole moment Q of +231 mb (Stone, IAEA, INDC(NDS)-0833, 2021). A site's number counts its element's sites in the structure's order.", "The isomer shift is against Ru metal, from the density at the nucleus by a straight line that is fitted to the measured shifts of 11 sites. Four of those are complex ions, which we calculated in salts of our own choice. We haven't compared this nucleus's calculated couplings with measured ones.", "Spin–orbit coupling is left out, which can move the gradients at and beside W. In our tests it moved some heavy elements' by next to nothing, and Bi's in Bi₂Se₃ by over half."], "values": {"sites": {"Ru1": {"isomer_shift_mm_per_s": 0.05, "quadrupole_coupling_mm_per_s": 0.16, "Vzz_1e21_V_per_m2": 2.02, "asymmetry": 0, "Vzz_axis": "along c"}, "Ru2": {"isomer_shift_mm_per_s": 0.0, "quadrupole_coupling_mm_per_s": 0.06, "Vzz_1e21_V_per_m2": 0.79, "asymmetry": 0, "Vzz_axis": "along c"}, "Ru3": {"isomer_shift_mm_per_s": 0.04, "quadrupole_coupling_mm_per_s": 0.18, "Vzz_1e21_V_per_m2": 2.34, "asymmetry": 0, "Vzz_axis": "along c"}}, "mean_isomer_shift_mm_per_s": 0.03}, "structure": {"cell": {"a": 3.043, "c": 15.599}, "sites": [["Ti", "2g", 0, 0, 0.205], ["Ti", "2g", 0, 0, 0.4019], ["W", "1a", 0, 0, 0], ["Ru", "1d", 0.5, 0.5, 0.5], ["Ru", "2h", 0.5, 0.5, 0.1077], ["Ru", "2h", 0.5, 0.5, 0.3023]], "relaxed_in": "r²SCAN", "starting_structure": "a calculated one from the Alexandria database"}, "ground_state": {"method": "r²SCAN", "program": "dft", "energy_above_hull_meV_per_atom": 63, "magnetic_order": "none"}, "notes_on_the_results": {"notes": ["By Löwdin's projections, Ru1's d orbitals hold 7.42 electrons, and dxy + dx²−y² − (dxz + dyz)/2 − dz² is +0.01, with z along the axis of Vzz; Ru2's d orbitals hold 7.35 electrons, and dxy + dx²−y² − (dxz + dyz)/2 − dz² is +0.02, with z along the axis of Vzz; Ru3's d orbitals hold 7.42 electrons, and dxy + dx²−y² − (dxz + dyz)/2 − dz² is +0.01, with z along the axis of Vzz. These counts move charge from anions to cations, so they compare only between sites with like neighbours, and to about 0.03 electron. A positive imbalance makes Vzz more positive, but uneven p orbitals, which aren't counted, often outweigh it."]}, "run_times": {"this_property": ["r²SCAN single point with electric field gradients (10 atoms, 2,888 k-points): 14 s on 16 vCPUs (AMD EPYC).", "r²SCAN single point with electric field gradients (10 atoms, 1,350 k-points): 56 s on 4 vCPUs (Intel Xeon).", "r²SCAN single point (10 atoms, 576 k-points): 38 s on 4 vCPUs (Intel Xeon).", "Together these used 10 vCPU-minutes."]}}